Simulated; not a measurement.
{"formula": "Ti2Co3Ge2", "space_group": "R3m", "property": "magnetic ground state among collinear orders", "method": {"name": "r²SCAN", "program": "dft", "known_error": "On metals of V to Ni other than oxides and halides in our tests, it told rightly whether a magnet has a net moment or is an antiferromagnet in 82 of 96, made strong magnets' net moments 14% too large on average, and gave moments to 13 of 22 that have no magnetic order. Its competing phases and elements may have used any of our builds. Put on one zero, their energies agreed within 0.13 meV per atom in nine of ten, but about one magnetic run in fifty ended in another state."}, "notes": ["The moments are spins alone, and a site's is that within a sphere whose radius is about 0.4 of its atom's shortest bond.", "A label such as Ti1 counts that element's sites, in the structure's order.", "The polarisation is averaged over about 0.1 eV.", "r²SCAN puts the magnetic metals Cr, Fe and Co too low in energy beside many of their compounds, so one that has been made can seem unstable, most of all where that element is among its competing phases.", "r²SCAN can give a metal moments that are too large, or that the real one lacks, and can choose the wrong order."], "caution": "Some of these results are doubtful; see the notes after them.", "values": {"magnetic_order": "ferromagnetic", "kind_of_order_is_decided_in_this_method": true, "net_moment_μB_per_formula_unit": 1.0, "magnetisation_T": 0.13, "site_moments_μB": {"Ti1": -0.18, "Ti2": -0.14, "Co1": 0.42, "Co2": 0.18, "Co3": 1.0}, "spin_polarisation_at_fermi_level_percent": 100, "whole_band_gap_of_the_insulating_spin_eV": 1.08, "list_of_orders": [{"order": "parallel spins", "energy_meV_per_magnetic_atom": 0}, {"order": "spins opposed in 1/3 of the Co1–Co3 pairs at 2.84 Å and all at 4.92 Å", "energy_meV_per_magnetic_atom": 11.0}, {"order": "spins opposed in none of the Co1–Co3 pairs at 2.84 Å and 1/4 at 4.92 Å", "energy_meV_per_magnetic_atom": 12.1}, {"order": "spins opposed in 1/3 of the Co1–Co3 pairs at 2.84 Å and 3/4 at 4.92 Å", "energy_meV_per_magnetic_atom": 15.3}]}, "structure": {"cell": {"a": 4.026, "c": 19.64}, "sites": [["Ti", "3a", 0, 0, 0], ["Ti", "3a", 0, 0, 0.4886], ["Co", "3a", 0, 0, 0.122], ["Co", "3a", 0, 0, 0.6168], ["Co", "3a", 0, 0, 0.8714], ["Ge", "3a", 0, 0, 0.249], ["Ge", "3a", 0, 0, 0.7421]], "relaxed_in": "r²SCAN", "starting_structure": "a guess, made by putting other elements into another crystal's structure, and relaxing or resizing it with learned potentials"}, "ground_state": {"method": "r²SCAN", "program": "dft", "energy_above_hull_meV_per_atom": 15}, "notes_on_the_results": {"notes": ["By their coarse meshes of k-points, the list's energies can be several meV off.", "This is the lowest state found from nine collinear starts. The list's distances and energies, per magnetic atom, are from rougher runs with fewer k-points, on the structure relaxed from parallel spins. With the two compared states relaxed and with the full k-points, the best other state lies 6.3 meV per magnetic atom higher. The list leaves out the state without moments, which lies at +281. The atoms that count as magnetic here are 1/3 of the Co.", "It is a half-metal, with its gap in the minority spin."]}}